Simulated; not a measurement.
{"formula": "BaAg3Sn", "space_group": "Imma", "property": "relaxed structure and formation energy", "method": {"name": "r²SCAN", "program": "dft", "known_error": "On alloys and other crystals with few anions or none in our tests, it missed measured formation enthalpies by 0.05 eV per atom and volumes by 1.5% on average. Its competing phases and elements may have used any of our builds. Put on one zero, their energies agreed within 0.13 meV per atom in nine of ten, but about one magnetic run in fifty ended in another state."}, "notes": ["A learned potential took the relaxation's first steps, and DFT finished it. No distortion of lower symmetry was looked for, except any that an order of spins or orbitals brings, so the crystal may be unstable against one.", "The values with spin–orbit coupling rest on a further run, with no atom moved. All the others leave it out.", "The hull is built from a list of measured and predicted phases of these elements, in the same method. Most of those were relaxed by a learned potential and then loosely by DFT, which in a few left the potential's cell as it was.", "In our tests the cohesive energies of 22 transition metals missed by 0.4 eV per atom on average, and a compound carries its elements' errors in proportion.", "The states at the Fermi level are averaged over about 0.1 eV.", "A label such as Ag1 counts that element's sites, in the structure's order.", "The formation energy is relative to bcc Ba, fcc Ag and grey Sn.", "r²SCAN puts grey tin, the reference for Sn, about 0.1 eV per atom too far below white tin, the metal (against the real difference in Mehl et al., arXiv:2010.07168). So a metal's formation energy can be about 0.1 eV too high for each Sn atom, as our fit to measured intermetallics also finds, with a wide scatter. That changes its energy above the hull only where elemental Sn is a competing phase."], "structure": {"cell": {"a": 5.737, "b": 10.159, "c": 9.376}, "sites": [["Ba", "4e", 0, 0.25, 0.4522], ["Ag", "4e", 0, 0.25, 0.8397], ["Ag", "8g", 0.25, 0.5228, 0.25], ["Sn", "4a", 0, 0, 0]], "relaxed_in": "r²SCAN", "before_relaxation": {"source": "a calculated one from the Alexandria database", "space_group": "Imma", "cell": {"a": 5.832, "b": 10.149, "c": 9.499}, "sites": [["Ba", "4e", 0, 0.25, 0.4562], ["Ag", "4e", 0, 0.25, 0.8393], ["Ag", "8g", 0.25, 0.5183, 0.25], ["Sn", "4a", 0, 0, 0]]}}, "values": {"formation_energy_eV_per_atom": -0.251, "energy_above_hull_meV_per_atom": 99, "cohesive_energy_eV_per_atom": 3.03, "band_gap_eV": 0.0, "states_at_fermi_level_per_eV_per_atom": 0.37, "unenhanced_sommerfeld_coefficient_mJ_per_K2_per_mol_of_atoms": 0.88, "density_g_per_cm3": 7.05, "volume_Å3_per_atom": 27.32, "magnetic_order": "none", "formation_energy_with_spin_orbit_eV_per_atom": -0.25, "band_gap_with_spin_orbit_eV": 0.0, "states_at_fermi_level_with_spin_orbit_per_eV_per_atom": 0.37, "dimensions_of_bonding": 3, "is_polar": false, "nearest_neighbours_Å": {"Ag–Sn": 2.76, "Ag–Ag": 2.84, "Ba–Ag": 3.47}, "neighbours": {"Ba": "11 Ag at 3.47 to 3.90 Å and 4 Sn at 3.86 Å", "Ag1": "6 Ag (4 at 2.84 and 2 at 3.33 Å), 2 Sn at 2.95 Å and 3 Ba (2 at 3.47 and 1 at 3.63 Å)", "Ag2": "2 Sn at 2.76 Å, 4 Ag (2 at 2.84 and 2 at 2.87 Å) and 4 Ba (2 at 3.65 and 2 at 3.90 Å)", "Sn": "6 Ag (4 at 2.76 and 2 at 2.95 Å) and 4 Ba at 3.86 Å"}, "lowest_mixture_of_other_formulas": [{"formula": "BaAgSn", "space_group": "Imm2", "share_of_atoms": 0.6, "formation_energy_eV_per_atom": -0.583, "structure_is_from": "OQMD"}, {"formula": "Ag", "share_of_atoms": 0.4}], "energy_above_that_mixture_meV_per_atom": 99}, "notes_on_the_results": {"notes": ["Another structure of this formula, one from Alexandria in space group I4mm, lies 38 meV per atom below the crystal. That structure has a formation energy of −0.289 eV per atom and 26.1 Å³ per atom, and is listed with 5 atoms in its primitive cell. On its own mesh of k-points, that structure's gap is zero in r²SCAN.", "No lower state came from starting with parallel spins."]}, "run_times": {"relaxation_and_ground_state": ["The learned potential PET-MAD, first guess at the structure, which DFT may not use (10 atoms): 10 s on 4 vCPUs (AMD EPYC).", "r²SCAN single point, 5 runs (10 atoms): from 16 s (32 k-points, spin-polarised) to 45 s (360 k-points) on 4 vCPUs (Intel Xeon), summing to 2.2 min.", "r²SCAN relaxation (10 atoms, 160 k-points, 4 steps): 14 s on 16 vCPUs (Intel Xeon).", "r²SCAN single point with band energies (10 atoms, 192 k-points, bands at 136 k-points): 9 s on 16 vCPUs (AMD EPYC).", "r²SCAN single point with density of states (10 atoms, 75 k-points, 600-point k-mesh for the density of states): 17 s on 16 vCPUs (Intel Xeon).", "r²SCAN+SOC single point with density of states (10 atoms, 75 k-points, 600-point k-mesh for the density of states): 57 s on 16 vCPUs (Intel Xeon).", "Together these used 35 vCPU-minutes."]}}